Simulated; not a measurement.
{"formula": "Li2CrO3", "space_group": "C2/c", "property": "relaxed structure and formation energy", "method": {"name": "r²SCAN+U (U = 1 eV on Cr)", "program": "dft", "known_error": "On oxides and halides with a U in our tests, it missed measured formation enthalpies by 0.03 eV per atom and volumes by 1% on average. Its competing phases and elements may have used any of our builds. Put on one zero, their energies agreed within 0.13 meV per atom in nine of ten, but about one magnetic run in fifty ended in another state."}, "notes": ["A learned potential took the relaxation's first steps, and DFT finished it. No distortion of lower symmetry was looked for, except any that an order of spins or orbitals brings, so the crystal may be unstable against one.", "The hull is built from a list of measured and predicted phases of these elements, in the same method. Most of those were relaxed by a learned potential and then loosely by DFT, which in a few left the potential's cell as it was.", "The energies of the metals with a U, and of O₂, F₂ and Cl₂, each have a shift that is fitted to measured formation enthalpies.", "A label such as O1 counts that element's sites, in the structure's order.", "The formation energy is relative to bcc Li, Cr's fitted energy and O₂'s fitted energy.", "The relaxed crystal is itself among the listed phases, one from the Materials Project.", "Its gap is called direct or indirect in the zone of the magnetic cell, which is twice as large as the crystal's primitive cell and folds its bands.", "In our tests on oxides, the gap in r²SCAN with a U missed measured ones by 0.5 eV on average, and was about as often too wide as too narrow.", "r²SCAN+U can choose the wrong magnetic order, or give one to a crystal that really has none."], "caution": "Some of these results are doubtful; see the notes after them.", "values": {"formation_energy_eV_per_atom": -2.249, "energy_above_hull_meV_per_atom": 3, "band_gap_eV": 1.87, "gap_is_direct": false, "least_direct_gap_eV": 1.93, "density_g_per_cm3": 3.19, "volume_Å3_per_atom": 9.88, "magnetic_order": "antiferromagnetic", "kind_of_order_is_decided_in_this_method": true, "net_moment_μB_per_formula_unit": 0.0, "dimensions_of_bonding": 3, "is_polar": false, "nearest_neighbours_Å": {"Cr–O": 1.74, "Li–O": 1.96}, "neighbours": {"Li": "5 O at 1.96 to 2.17 Å [LiO₅ trigonal bipyramid]", "Cr": "5 O (1 at 1.74, 2 at 1.80 and 2 at 1.99 Å) [CrO₅ trigonal bipyramid]", "O1": "1 Cr at 1.74 Å and 4 Li (2 at 1.96 and 2 at 2.05 Å)", "O2": "2 Cr at 1.80 and 1.99 Å and 3 Li (1 at 2.01, 1 at 2.03 and 1 at 2.17 Å)"}, "shortest_distances_of_other_pairs_Å": {"Li–Li": 2.74, "Li–Cr": 2.8, "Cr–Cr": 2.81}, "lowest_mixture_of_other_formulas": [{"formula": "Li3CrO4", "space_group": "Pmn2_1", "share_of_atoms": 0.667, "formation_energy_eV_per_atom": -2.174, "structure_is_from": "the Materials Project"}, {"formula": "LiCrO2", "space_group": "R-3m", "share_of_atoms": 0.333, "formation_energy_eV_per_atom": -2.41, "structure_is_from": "the Materials Project"}], "energy_above_that_mixture_meV_per_atom": 3}, "structure": {"cell": {"a": 8.939, "b": 5.741, "c": 5.269, "beta": 118.68}, "sites": [["Li", "8f", 0.1606, 0.0792, 0.077], ["Cr", "4e", 0, 0.414, 0.25], ["O", "4e", 0, 0.1116, 0.25], ["O", "8f", 0.1495, 0.4321, 0.0682]], "relaxed_in": "r²SCAN+U (U = 1 eV on Cr)", "before_relaxation": {"source": "a calculated one from the Materials Project", "space_group": "C2/c", "cell": {"a": 8.895, "b": 5.73, "c": 5.262, "beta": 118.39}, "sites": [["Li", "8f", 0.1613, 0.0789, 0.0768], ["Cr", "4e", 0, 0.4136, 0.25], ["O", "4e", 0, 0.1101, 0.25], ["O", "8f", 0.1501, 0.432, 0.0679]]}}, "notes_on_the_results": {"notes": ["Through its 5 O, Li shares edges with 4 Li and 2 Cr, and corners with 4 Li (Li–O–Li 112 to 170°) and 4 Cr. Through its 5 O, Cr shares edges with 4 Li and 2 Cr, and corners with 8 Li.", "Another structure of this formula, one from the Materials Project in space group C2/m, lies 16 meV per atom above the crystal.", "Occupations of the d shells' natural orbitals, out of 1 for each spin, with U = 1 eV on Cr: Cr, majority 0.98 × 2, 0.41 × 2, 0.34 and minority 0.30 × 2, 0.29, 0.17, 0.13.", "The electrons with a U may settle in several states, and this is the lowest that a search found in this cell."]}, "run_times": {"relaxation_and_ground_state": ["r²SCAN+U single point, 21 runs: from 6 s (12 atoms, 48 k-points, light settings) to 50 s (12 atoms, 7×7×7 k-mesh, spin-polarised) on 4 vCPUs, summing to 5.5 min.", "r²SCAN+U search for the lowest filling of the orbitals, 2 runs (spin-polarised, light settings): 6 s (24 atoms, 12 k-points) and 8 s (12 atoms, 3×3×3 k-mesh) on 4 vCPUs.", "r²SCAN+U relaxation (12 atoms, 75 k-points, spin-polarised, 7 steps): 11 s on 4 vCPUs (AMD EPYC 9R45).", "r²SCAN+U single point with band energies, 2 runs (24 atoms, 168 k-points, spin-polarised): 83 s (bands at 98 k-points) and 87 s (bands at 21 k-points) on 4 vCPUs (Intel Xeon).", "Together these used 35 vCPU-minutes."]}}